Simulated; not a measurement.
{"formula": "Na2UTiO6", "space_group": "R3", "property": "refractive index and optical absorption", "method": {"name": "r²SCAN by independent particles, moved to HSE06's gap, without excitons, local fields, phonons or spin–orbit coupling", "program": "dft", "known_error": "In our tests on 54 crystals with direct gaps over 1.2 eV, it missed the refractive index measured below the gap by 3% on average, while Abbe numbers were about a quarter too high, and absorption near the edge was often only half the measured."}, "notes": ["With an empty 5f shell, the real absorption can begin far under HSE06's gap. UO₃'s begins about 1 eV under it (Wei et al., Chem. Sci. 16, 6744, 2025), and uranyl salts absorb from 2.5 eV (Skrodzki et al., Sci. Rep. 8, 11629, 2018), though our HSE06 gives UO₂F₂ a gap of 5.0 eV. If p, d or f levels of uranium form a band edge, spin–orbit coupling mixes them, which can brighten a weak or forbidden transition, though not one that parity forbids. r²SCAN misplaces the f levels of uranium, so the transitions from or to them are unreliable.", "The onsets share the error of HSE06's gap. In our three tests on gaps that end in an empty f level, HSE06 without spin–orbit coupling lay 0 to 1.1 eV above the measured optical gap.", "Coordinates of k are in the reciprocal axes of the conventional cell.", "The remaining notes are on the crystal's structure and ground state.", "Where empty 5f levels set the gap, that in r²SCAN can be far narrower than a hybrid functional's, and we haven't tested it against measurement.", "With spin–orbit coupling a gap in r²SCAN is usually too narrow, so it needn't be nearer the real one than the gap without."], "caution": "Some of these results are doubtful; see the notes after them.", "values": {"refractive_index_at_long_wavelengths": 2.0, "electronic_permittivity": 3.99, "refractive_index_at_589_nm": 2.05, "refractive_index_at_589_nm_by_polarisation": {"across c": 2.13, "along c": 1.9}, "birefringence_at_long_wavelengths": 0.205, "birefringence_at_589_nm": 0.233, "abbe_number": 24, "onset_of_direct_absorption_at_1_per_μm_eV": 4.09, "onset_above_band_gap_eV": 0.05, "onset_of_direct_absorption_at_10_per_μm_eV": 4.68, "direct_absorption_at_589_nm_per_μm": 0, "efficiency_of_an_ideal_solar_cell_0.5_μm_thick_by_direct_absorption_percent": 0.0}, "structure": {"cell": {"a": 5.457, "c": 15.555}, "sites": [["Na", "3a", 0, 0, 0], ["Na", "3a", 0, 0, 0.2757], ["U", "3a", 0, 0, 0.4829], ["Ti", "3a", 0, 0, 0.7974], ["O", "9b", 0.0549, 0.7184, 0.4035], ["O", "9b", 0.0597, 0.3587, 0.5447]], "relaxed_in": "r²SCAN", "starting_structure": "a calculated one, made by putting other elements into a structure from the Materials Project or the Crystallography Open Database and relaxing it with the learned potential PET-OMat"}, "ground_state": {"method": "r²SCAN", "program": "dft", "energy_above_hull_meV_per_atom": 27, "magnetic_order": "none"}, "notes_on_the_results": {"notes": ["Every transition is moved up by 1.58 eV, which makes the least direct gap 4.09 eV, as in HSE06. The band gap in HSE06 is 4.05 eV, and without phonons nothing is absorbed between the two.", "The transition across r²SCAN's least direct gap, at a point near k = (0.61, −0.25, 0.44), is forbidden or nearly so: its Kane energy 2|p|²/m is under 0.01 eV. No transition at that point up to 3.0 eV higher has a mean Kane energy of 1 eV.", "The polarisations' onsets lie close together: their spread, from where one reaches 1 per μm to where all do, is 0.02 eV.", "Up to 11 eV, the mean ε₂, smoothed by 0.1 eV, has peaks of 5.5 at 5.8 eV, 5.3 at 6.3 eV, 3.8 at 7.2 eV and 5.1 at 9.6 eV.", "Spin–orbit coupling, which is left out, narrows the least direct gap by 0.43 eV, and may move the onsets by as much."]}, "run_times": {"this_property": ["HSE06 single point with band energies (10 atoms, 81 k-points, bands at 5 k-points): 63 s on 16 vCPUs (Intel Xeon Platinum 8488C).", "r²SCAN single point with independent-particle optics (10 atoms, 5×5×5 k-mesh, 87 bands, k·p interpolation between the k-points): 48 s on 4 vCPUs (Intel Xeon).", "r²SCAN single point with independent-particle optics (10 atoms, 5×5×5 k-mesh, 1 k-point for the optics, 34 empty bands): 29 s on 4 vCPUs (Intel Xeon).", "Together these used 22 vCPU-minutes."]}}